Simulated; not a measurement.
{"formula": "SnO(SeO3)", "space_group": "Ima2", "property": "phonon spectrum", "method": {"name": "harmonic phonons by finite displacements in r²SCAN", "program": "The DFT code for the forces and phonopy 4.13 for the interpolation, with our own scripts for the force constants and sums", "known_error": "In our tests of r²SCAN on insulators without moments, the highest optical frequency at Γ, without any longitudinal shift, was typically 1.3% from the measured one (91 crystals) and the entropy at 298 K 1.2% (62), with nine in ten within about 6 and 4%, but one soft polar mode was 30% too low."}, "notes": ["The force constants are from frozen waves at 5 distinct wavevectors, on a superlattice that is at least 7 Å across.", "The LO–TO splitting is from Born charges and ε∞ found by perturbation theory with r²SCAN.", "The optical frequencies at Γ are without the shift of the longitudinal modes.", "On a superlattice under 10 Å across the displacements may be off by 5% or more, since it has few of the long waves on which they rest.", "The sums over the modes are given whether or not the crystal survives to each temperature, and leave out anharmonicity and thermal expansion.", "An instability between the calculated wavevectors could be missed, as could a weak one to a uniform strain.", "The Debye temperature is that of a Debye spectrum with the same mean frequency, and can lie far from the usual one, which rests on the sound waves.", "The dispersion's lines are in the reciprocal axes of the conventional cell, and run from Γ up to the wave that doubles the primitive cell. A point with * is interpolated, which is least sure for the lowest branches, and can make a real mode imaginary. At ζ = 0 the longitudinal modes have their shift for that direction. On a superlattice under 10 Å across, a low mode with * can be off by half or more, as one was in our test of HfVGe.", "Wavevectors q are in the reciprocal axes of the conventional cell. After ≡ comes the shortest equivalent one.", "The values leave out spin–orbit coupling.", "The remaining notes are on the crystal's structure and ground state.", "The gap in r²SCAN is typically 20 to 30% too narrow, by our tests."], "structure": {"cell": {"a": 6.572, "b": 13.379, "c": 3.964}, "sites": [["Sn", "4b", 0.25, 0.1523, 0], ["Se", "4b", 0.25, 0.6145, 0.3028], ["O", "4b", 0.25, 0.0117, 0.7838], ["O", "4b", 0.25, 0.1911, 0.5015], ["O", "8c", 0.0583, 0.6394, 0.5833]], "relaxed_in": "r²SCAN", "starting_structure": "a calculated one from the Open Quantum Materials Database"}, "values": {"has_imaginary_modes": false, "highest_frequency_cm-1": 925, "optical_frequencies_at_gamma_cm-1": [49, 93, 99, 110, 132, 149, 158, 159, 169, 180, 197, 227, 257, 276, 296, 303, 340, 367, 371, 405, 408, 474, 498, 500, 556, 587, 713, 723, 737, 757, 814, 874, 885], "highest_longitudinal_frequency_at_gamma_cm-1": 925, "frequencies_at_zone_boundary_cm-1": {"q = (0, 0, 1) ≡ (0, 1, 0)": [33, 48, 62, 67, 91, 95, 109, 122, 123, 153, 169, 181, 196, 198, 228, 263, 288, 291, 293, 355, 368, 369, 404, 408, 494, 502, 555, 565, 594, 713, 717, 723, 775, 844, 876, 925], "q = (0, 1/2, 1/2)": [44, 68, 79, 105, 107, 128, 130, 134, 137, 142, 161, 180, 220, 238, 265, 275, 295, 298, 301, 347, 362, 374, 403, 403, 459, 469, 513, 526, 683, 708, 710, 711, 747, 827, 861, 878], "q = (1/2, 1/2, 0)": [47, 50, 67, 84, 99, 102, 132, 134, 149, 154, 160, 178, 191, 199, 244, 258, 287, 298, 325, 357, 368, 369, 374, 377, 485, 513, 515, 558, 586, 698, 725, 768, 801, 838, 889, 892], "q = (1/2, 0, 1/2)": [73, 73, 103, 103, 115, 115, 128, 128, 165, 165, 192, 192, 228, 228, 274, 274, 294, 294, 323, 323, 366, 366, 371, 371, 465, 465, 529, 529, 646, 646, 737, 737, 802, 802, 872, 872]}, "dispersion_cm-1": {"(ζ, 0, 0)": {"ζ = 0": [0, 0, 0, 49, 93, 99, 110, 132, 149, 159, 165, 169, 180, 209, 227, 257, 279, 296, 340, 350, 367, 371, 405, 442, 474, 498, 500, 556, 587, 713, 737, 757, 814, 843, 874, 885], "ζ = 1/2*": [40, 46, 77, 84, 99, 102, 126, 135, 154, 156, 159, 176, 189, 203, 241, 263, 284, 299, 322, 360, 367, 370, 370, 383, 481, 513, 515, 560, 587, 693, 730, 768, 800, 843, 877, 899], "ζ = 1": [33, 48, 62, 67, 91, 95, 109, 122, 123, 153, 169, 181, 196, 198, 228, 263, 288, 291, 293, 355, 368, 369, 404, 408, 494, 502, 555, 565, 594, 713, 717, 723, 775, 844, 876, 925]}, "(0, ζ, 0)": {"ζ = 0": [0, 0, 0, 49, 93, 99, 110, 132, 155, 158, 169, 180, 184, 197, 227, 258, 276, 296, 303, 345, 367, 371, 405, 408, 498, 498, 556, 572, 587, 713, 723, 737, 757, 836, 885, 925], "ζ = 1/2*": [22, 26, 49, 59, 90, 101, 107, 122, 146, 155, 164, 181, 194, 197, 227, 260, 281, 294, 298, 349, 367, 371, 405, 408, 495, 501, 554, 568, 591, 713, 723, 725, 768, 840, 881, 925], "ζ = 1": [33, 48, 62, 67, 91, 95, 109, 122, 123, 153, 169, 181, 196, 198, 228, 263, 288, 291, 293, 355, 368, 369, 404, 408, 494, 502, 555, 565, 594, 713, 717, 723, 775, 844, 876, 925]}, "(0, 0, ζ)": {"ζ = 0": [0, 0, 0, 49, 94, 99, 110, 142, 149, 158, 159, 169, 180, 197, 227, 257, 276, 296, 303, 340, 367, 376, 405, 408, 474, 500, 519, 556, 689, 713, 723, 743, 757, 814, 874, 890], "ζ = 1/2*": [45, 67, 88, 92, 109, 125, 128, 133, 140, 148, 158, 180, 225, 233, 266, 275, 298, 298, 299, 347, 362, 374, 403, 403, 461, 468, 513, 526, 683, 708, 709, 711, 748, 826, 862, 878], "ζ = 1": [33, 48, 62, 67, 91, 95, 109, 122, 123, 153, 169, 181, 196, 198, 228, 263, 288, 291, 293, 355, 368, 369, 404, 408, 494, 502, 555, 565, 594, 713, 717, 723, 775, 844, 876, 925]}}, "density_of_states": {"bin_width_cm-1": 50, "percent_of_modes": [2, 10, 13, 10, 5, 10, 5, 10, 1, 4, 7, 1, 2, 3, 6, 2, 3, 5, 0]}, "mean_frequency_cm-1": 369, "mean_frequency_by_element_cm-1": {"Sn": 206, "Se": 260, "O": 437}, "debye_temperature_of_the_mean_frequency_K": 708, "widest_gap_cm-1": 17, "branch_groups": [{"branches": 24, "range_cm-1": [0, 442], "kinetic_energy_percent": {"O": 56, "Sn": 24, "Se": 21}}, {"branches": 4, "range_cm-1": [459, 572], "kinetic_energy_percent": {"O": 86}}, {"branches": 6, "range_cm-1": [586, 844], "kinetic_energy_percent": {"O": 90}}, {"branches": 2, "range_cm-1": [860, 925], "kinetic_energy_percent": {"O": 91}}], "zero_point_energy_meV_per_atom": 68.6, "vibrational_free_energy_meV_per_atom": {"50 K": 68, "100 K": 66, "200 K": 55, "298 K": 37, "600 K": -55, "1000 K": -231}, "vibrational_entropy_J_per_K_mol_atoms": {"50 K": 2.0, "100 K": 6.3, "200 K": 14.6, "298 K": 21.3, "600 K": 36.0, "1000 K": 48.1}, "isochoric_heat_capacity_J_per_K_mol_atoms": {"50 K": 3.9, "100 K": 8.8, "200 K": 15.1, "298 K": 18.7, "600 K": 22.8, "1000 K": 24.1}, "isochoric_specific_heat_at_298_K_J_per_g_K": 0.429, "mean_on_site_force_constant_N_per_m": {"Sn": 399, "Se": 539, "O": 242}, "rms_displacement_along_one_axis_at_298_K_Å": {"Sn": 0.075, "Se": 0.086, "O": 0.123}, "rms_displacement_along_one_axis_at_0_K_Å": {"Sn": 0.032, "Se": 0.039, "O": 0.065}, "rms_displacement_by_axis_at_298_K_Å": {"Sn": {"a": 0.07, "b": 0.083, "c": 0.071}, "Se": {"a": 0.088, "b": 0.082, "c": 0.088}, "O": {"a": 0.112, "b": 0.135, "c": 0.119}}}, "ground_state": {"method": "r²SCAN", "program": "dft", "energy_above_hull_meV_per_atom": 72, "magnetic_order": "none"}, "notes_on_the_results": {"notes": ["The zone's boundary is listed only where a wave doubles the cell. The softest mode there has 48% of its kinetic energy on Sn, 26% on O and 26% on Se, and moves the atoms mostly along c. O moves furthest."]}, "run_times": {"this_property": ["r²SCAN single point, 23 runs (12 atoms, 96 k-points): 21 to 38 s each on 4 vCPUs (Intel Xeon), summing to 11 min.", "r²SCAN single point, 69 runs (24 atoms, 48 k-points): 6 to 31 s each on 16 vCPUs, summing to 21 min.", "r²SCAN DFPT permittivity and Born charges with their ground state (12 atoms, 48 k-points, further k-points of its own for the field's response): 14 s on 16 vCPUs (Intel Xeon).", "phonopy, phonon spectrum and thermal properties from given force constants (12 atoms): 14 s on 4 vCPUs (Intel Xeon).", "phonopy, phonon density of states from given force constants (12 atoms): 7 s on 4 vCPUs (Intel Xeon).", "phonopy, phonon dispersion from given force constants (12 atoms): 1 s on 4 vCPUs (Intel Xeon).", "Together these used 6.3 vCPU-hours."]}}